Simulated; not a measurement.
{"formula": "Ba2Zn2Sb2O", "space_group": "P6_3/mmc", "property": "orbital make-up of the electronic states", "method": {"name": "r²SCAN+rVV10, with Löwdin's projections of the states", "program": "our DFT code", "known_error": "In our tests on 61 crystals, our DFT code and VASP agreed within 0.05 eV on a centre and 1 point on a share nine times in ten, but another choice of orbitals often changes a share by 10 to 60% of itself, and typically moves a centre by 0.1 eV, or by 0.3 for an early metal's d and 0.7 for a metal's p."}, "notes": ["Our DFT code projects the states on free atoms' orbitals, made orthogonal by Löwdin's method, and our own script averages over energy, so counts and shares are approximate.", "A shell's centre is the mean energy of the middle 80% of its filled states, over all its element's atoms, and its marks are the means around their 10% and 90% points. Its count includes its share of the bonds, so a formally empty shell has one too.", "What a shell has below the lowest energy that is counted, as in the 2s bands of N, O and F, is left out, so its count can be short.", "In our tests against measurement (in arXiv:1505.05245 and arXiv:2007.11150), r²SCAN put the d states of Zn and Cd 1.6 to 3.2 eV too high.", "Energies are from the valence-band top, and states are counted down to −12 eV, or −17 for Ba 5p, Zn 3d and Sb 5s. A shell may have gaps between its marks, so its centre is a mean and needn't be a level. Weight in a distant band can pull a mark far out, and the centre too.", "The shares of the highest filled and the lowest empty state are means over any states that are degenerate with them. Those within 0.3 eV can differ, since a flatter band nearby can outweigh that state.", "The rest of the states lies in shells that aren't named, such as most elements' outer s, or in no orbital, as between the atoms. Most metals' empty p shells aren't projected on, so their neighbours' counts and shares take in part of that weight.", "The empty d shell of Ba is projected on for the shares, and not for the counts.", "The d shell of Ba is wide enough to take in part of the neighbours' states, so its weight in the filled states can be too high.", "These states are calculated without spin–orbit coupling, which would split Ba 5p and Sb 5p.", "The remaining notes are on the crystal's structure and ground state.", "The gap of an oxide of Zn, Cd, In or tetravalent Sn in r²SCAN+rVV10 is often half the real one.", "With spin–orbit coupling a gap in r²SCAN+rVV10 is usually too narrow, so it needn't be nearer the real one than the gap without."], "structure": {"cell": {"a": 4.578, "c": 20.086}, "sites": [["Ba", "2a", 0, 0, 0], ["Ba", "2b", 0, 0, 0.25], ["Zn", "4f", "1/3", "2/3", 0.1493], ["Sb", "4f", "1/3", "2/3", 0.6134], ["O", "2c", "1/3", "2/3", 0.25]], "relaxed_in": "r²SCAN+rVV10", "starting_structure": "a calculated one from the Open Quantum Materials Database"}, "values": {"filled_shells": {"Ba 5p": {"electrons_per_atom": 5.9, "centre_eV": -13.16, "lower_mark_eV": -13.8, "upper_mark_eV": -11.9}, "Zn 3d": {"electrons_per_atom": 10.0, "centre_eV": -7.16, "lower_mark_eV": -7.5, "upper_mark_eV": -6.8}, "Sb 5s": {"electrons_per_atom": 1.8, "centre_eV": -9.02, "lower_mark_eV": -9.7, "upper_mark_eV": -5.9}, "Sb 5p": {"electrons_per_atom": 4.7, "centre_eV": -1.92, "lower_mark_eV": -4.3, "upper_mark_eV": -0.9}, "O 2p": {"electrons_per_atom": 5.3, "centre_eV": -3.18, "lower_mark_eV": -6.1, "upper_mark_eV": -1.7}}, "shares_within_0.3_eV_of_the_valence_band_top_percent": {"Sb 5p": 82, "O 2p": 6, "Ba 5d": 4, "Zn 3d": 3, "the rest": 6}, "shares_within_0.3_eV_of_the_conduction_band_bottom_percent": {"Ba 5d": 66, "Sb 5p": 12, "Sb 5s": 2, "Zn 3d": 1, "O 2p": 1, "the rest": 18}, "shares_of_the_highest_filled_state_percent": {"Sb 5p": 85, "O 2p": 7, "Zn 3d": 3, "the rest": 5}, "shares_of_the_lowest_empty_state_percent": {"Ba 5d": 66, "Sb 5p": 11, "Sb 5s": 3, "Zn 3d": 1, "the rest": 18}}, "ground_state": {"method": "r²SCAN+rVV10", "program": "our DFT code", "energy_above_hull_meV_per_atom": 0, "magnetic_order": "none"}, "notes_on_the_results": {"notes": ["The highest energy at which Ba 5p holds most of the states is −12.07 eV, and the next band begins 2.05 eV above that."]}, "run_times": {"this_property": ["Our DFT code, r²SCAN+rVV10 single point with density of states, 2 runs (14 atoms, 192 k-points, 588-point k-mesh for the density of states): 22 s each on 16 vCPUs (AMD EPYC).", "Of these, the runs added for the analysis of the shells (methods run: r²SCAN+rVV10) used 5.9 vCPU-minutes.", "Of these, the runs added for the analysis of the band edges (methods run: r²SCAN+rVV10) used 5.9 vCPU-minutes.", "A calculation may also rest on runs that weren't added for it."]}}